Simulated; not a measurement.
{"material": "amorphous Ta₀.₅Y₀.₅O₁.₄₅N₀.₃₆ on 4H-SiC", "family": "amorphous insulators on GaN and silicon carbide", "design": {"channel": "4H-SiC", "host": "Ta", "guest": "Y", "share": 0.5, "nitrogen": 0.2}, "what": "one periodic stack of partly crystallised Ta₀.₅Y₀.₅O₁.₄₅N₀.₃₆ and 4H-SiC(0001), with two interfaces", "formula": "Ta16Y16C120H24N14O55Si120", "method": "Quenched from the melt with the learned potential PET-MAD, and partly relaxed in r²SCAN with the channel's inner planes held. The barriers use this stack's line-up, HSE06 edges for the channel, and dielectric-dependent PBE0 edges for the vibrating glass. The channel is two mirrored halves, whose backs are capped with hydrogen and face each other across a gap.", "check_against_measurements": {"summary": "Barriers for holes were compared with 18 photoemission values from three groups, mostly of simple oxides on GaN. A change of insulator within one group's values was 0.63 eV off, against 1.03 eV for predicting no change, but among the metal oxides alone it was hardly better than predicting no change. Barriers for electrons failed the same check (1.6 eV off, no better than no change), and oxynitrides, the interface's own dipole and the other properties are unchecked.", "properties": {"barrier for holes": {"bar": "missed, with an error in a change of 0.63 eV, where 0.5 was allowed and predicting no change gives 1.03", "least_change_taken_as_resolved": "0.65 eV"}}, "failed": {"barrier for electrons": "an error in a change of 1.63 eV, against a bar of 0.50 and 1.60 for predicting no change"}}, "known_limit": "Against 12 measured cases on GaN and SiC, ten of this method's conduction edges were within about 0.8 eV, as often high as low. MgO's was about 3 eV too low, and that of an oxide of Al and Ti 1.5 eV too high. So a change in the barrier for electrons between insulators was no better than predicting none.", "caveats": ["By our own rule, a cell is partly crystallised if its cations' strongest Bragg peak is over half a perfect crystal's. Glassy ones have 0.15 to 0.4 of it, and some lie between.", "The hybrid's gaps of these glasses can miss those of real films by about 2 eV either way. Silica's is 9.9 eV against a measured 8.9 (Afanas'ev and Stesmans, 2000), and MgO's barriers on GaN are 2.3 eV for holes and 0.1 for electrons, against a measured 1.2 and 2.8 (Supardan and colleagues, 2019)."], "quench_ps": 13.8, "partly_crystallised": true, "strongest_bragg_peak_of_the_cations": 0.511, "barriers_ev": {"electrons": 0.016, "holes": 1.504}, "r2scan_gap_at_one_k_point_ev": 1.323, "largest_force_left_ev_angstrom": 0.047, "structure_from_learned_potential": {"lattice_angstrom": [[9.228, 5.328, 0.0], [-9.228, 5.328, 0.0], [0.0, 0.0, 44.168]], "sites_fractional": [["Si", 0.0002, 0.5043, 0.6193], ["Si", 0.1673, 0.8405, 0.6216], ["Si", 0.0007, 0.0052, 0.6213], ["Si", 0.1673, 0.3347, 0.6204], ["Si", 0.332, 0.6678, 0.6209], ["Si", 0.335, 0.1666, 0.6212], ["Si", 0.5002, 0.5005, 0.6203], ["Si", 0.665, 0.8295, 0.6223], ["Si", 0.5021, 0.002, 0.6225], ["Si", 0.6713, 0.3375, 0.6187], ["Si", 0.8332, 0.668, 0.6217], ["Si", 0.8324, 0.1688, 0.6219], ["C", 0.1671, 0.6716, 0.607], ["C", 0.3353, 0.001, 0.6067], ["C", 0.1677, 0.1683, 0.6066], ["C", 0.3328, 0.5012, 0.6065], ["C", 0.5005, 0.8338, 0.6075], ["C", 0.5013, 0.3341, 0.6064], ["C", 0.6669, 0.6666, 0.6063], ["C", 0.8317, 0.001, 0.6079], ["C", 0.668, 0.168, 0.6065], ["C", 0.8357, 0.5045, 0.6053], ["C", 0.9998, 0.8375, 0.6073], ["C", 0.0, 0.3352, 0.6067], ["Si", 0.1669, 0.668, 0.5637], ["Si", 0.3337, 0.9999, 0.5639], ["Si", 0.1667, 0.1666, 0.5637], ["Si", 0.3332, 0.5003, 0.5636], ["Si", 0.5002, 0.8334, 0.5642], ["Si", 0.5, 0.3333, 0.5636], ["Si", 0.6668, 0.6668, 0.5638], ["Si", 0.8327, 1.0, 0.5642], ["Si", 0.6668, 0.1663, 0.5637], ["Si", 0.8337, 0.5011, 0.5631], ["Si", 0.9999, 0.8343, 0.564], ["Si", 0.9997, 0.3333, 0.5636], ["C", 0.1667, 0.5, 0.5493], ["C", 0.3333, 0.8333, 0.5493], ["C", 0.1667, 1.0, 0.5493], ["C", 0.3333, 0.3333, 0.5493], ["C", 0.5, 0.6667, 0.5493], ["C", 0.5, 0.1667, 0.5493], ["C", 0.6667, 0.5, 0.5493], ["C", 0.8333, 0.8333, 0.5493], ["C", 0.6667, 1.0, 0.5493], ["C", 0.8333, 0.3333, 0.5493], ["C", 0.0, 0.6667, 0.5493], ["C", 0.0, 0.1667, 0.5493], ["Si", 0.1667, 0.5, 0.5064], ["Si", 0.3333, 0.8333, 0.5064], ["Si", 0.1667, 1.0, 0.5064], ["Si", 0.3333, 0.3333, 0.5064], ["Si", 0.5, 0.6667, 0.5064], ["Si", 0.5, 0.1667, 0.5064], ["Si", 0.6667, 0.5, 0.5064], ["Si", 0.8333, 0.8333, 0.5064], ["Si", 0.6667, 1.0, 0.5064], ["Si", 0.8333, 0.3333, 0.5064], ["Si", 0.0, 0.6667, 0.5064], ["Si", 0.0, 0.1667, 0.5064], ["C", 0.1667, 0.6667, 0.4922], ["C", 0.3333, 0.0, 0.4922], ["C", 0.1667, 0.1667, 0.4922], ["C", 0.3333, 0.5, 0.4922], ["C", 0.5, 0.8333, 0.4922], ["C", 0.5, 0.3333, 0.4922], ["C", 0.6667, 0.6667, 0.4922], ["C", 0.8333, 0.0, 0.4922], ["C", 0.6667, 0.1667, 0.4922], ["C", 0.8333, 0.5, 0.4922], ["C", 0.0, 0.8333, 0.4922], ["C", 0.0, 0.3333, 0.4922], ["Si", 0.1667, 0.6667, 0.4494], ["Si", 0.3333, 0.0, 0.4494], ["Si", 0.1667, 0.1667, 0.4494], ["Si", 0.3333, 0.5, 0.4494], ["Si", 0.5, 0.8333, 0.4494], ["Si", 0.5, 0.3333, 0.4494], ["Si", 0.6667, 0.6667, 0.4494], ["Si", 0.8333, 0.0, 0.4494], ["Si", 0.6667, 0.1667, 0.4494], ["Si", 0.8333, 0.5, 0.4494], ["Si", 0.0, 0.8333, 0.4494], ["Si", 0.0, 0.3333, 0.4494], ["C", 1.0, 0.5, 0.4353], ["C", 0.1667, 0.8333, 0.4353], ["C", 0.0, 0.0, 0.4353], ["C", 0.1667, 0.3333, 0.4353], ["C", 0.3333, 0.6667, 0.4353], ["C", 0.3333, 0.1667, 0.4353], ["C", 0.5, 0.5, 0.4353], ["C", 0.6667, 0.8333, 0.4353], ["C", 0.5, 1.0, 0.4353], ["C", 0.6667, 0.3333, 0.4353], ["C", 0.8333, 0.6667, 0.4353], ["C", 0.8333, 0.1667, 0.4353], ["Si", 1.0, 0.5, 0.3924], ["Si", 0.1667, 0.8333, 0.3924], ["Si", 0.0, 0.0, 0.3924], ["Si", 0.1667, 0.3333, 0.3924], ["Si", 0.3333, 0.6667, 0.3924], ["Si", 0.3333, 0.1667, 0.3924], ["Si", 0.5, 0.5, 0.3924], ["Si", 0.6667, 0.8333, 0.3924], ["Si", 0.5, 1.0, 0.3924], ["Si", 0.6667, 0.3333, 0.3924], ["Si", 0.8333, 0.6667, 0.3924], ["Si", 0.8333, 0.1667, 0.3924], ["C", 0.1667, 0.6667, 0.3782], ["C", 0.3333, 0.0, 0.3782], ["C", 0.1667, 0.1667, 0.3782], ["C", 0.3333, 0.5, 0.3782], ["C", 0.5, 0.8333, 0.3782], ["C", 0.5, 0.3333, 0.3782], ["C", 0.6667, 0.6667, 0.3782], ["C", 0.8333, 0.0, 0.3782], ["C", 0.6667, 0.1667, 0.3782], ["C", 0.8333, 0.5, 0.3782], ["C", 0.0, 0.8333, 0.3782], ["C", 0.0, 0.3333, 0.3782], ["H", 0.1667, 0.6667, 0.3539], ["H", 0.3333, 0.0, 0.3539], ["H", 0.1667, 0.1667, 0.3539], ["H", 0.3333, 0.5, 0.3539], ["H", 0.5, 0.8333, 0.3539], ["H", 0.5, 0.3333, 0.3539], ["H", 0.6667, 0.6667, 0.3539], ["H", 0.8333, 0.0, 0.3539], ["H", 0.6667, 0.1667, 0.3539], ["H", 0.8333, 0.5, 0.3539], ["H", 0.0, 0.8333, 0.3539], ["H", 0.0, 0.3333, 0.3539], ["Si", 0.0072, 0.5044, 0.9988], ["Si", 0.1571, 0.8321, 0.9995], ["Si", 0.9969, 0.9974, 0.9994], ["Si", 0.169, 0.3387, 0.0009], ["Si", 0.3365, 0.6718, 0.0013], ["Si", 0.3336, 0.171, 0.9986], ["Si", 0.5008, 0.504, 0.0005], ["Si", 0.6677, 0.8398, 0.0015], ["Si", 0.499, 0.0014, 0.9991], ["Si", 0.6702, 0.3332, 0.9993], ["Si", 0.8283, 0.6629, 0.9999], ["Si", 0.8368, 0.1694, 0.0021], ["C", 0.168, 0.6707, 0.0142], ["C", 0.3304, 0.0015, 0.0125], ["C", 0.166, 0.1673, 0.0133], ["C", 0.3349, 0.5031, 0.015], ["C", 0.5002, 0.8378, 0.015], ["C", 0.5018, 0.3352, 0.0132], ["C", 0.6662, 0.6689, 0.0143], ["C", 0.8362, 0.0032, 0.0153], ["C", 0.6666, 0.1663, 0.014], ["C", 0.8365, 0.5006, 0.0132], ["C", 0.9932, 0.8313, 0.0146], ["C", 0.0024, 0.3377, 0.0147], ["Si", 0.1666, 0.6674, 0.0569], ["Si", 0.3327, 0.0003, 0.0562], ["Si", 0.1665, 0.1664, 0.0567], ["Si", 0.3336, 0.5004, 0.0574], ["Si", 0.4998, 0.8344, 0.0573], ["Si", 0.5002, 0.3333, 0.0566], ["Si", 0.6668, 0.667, 0.0571], ["Si", 0.8342, 0.0005, 0.0575], ["Si", 0.6663, 0.1663, 0.0569], ["Si", 0.8343, 0.5002, 0.0566], ["Si", 0.9985, 0.8329, 0.0571], ["Si", 0.0006, 0.3346, 0.0573], ["C", 0.1667, 0.5, 0.0711], ["C", 0.3333, 0.8333, 0.0711], ["C", 0.1667, 1.0, 0.0711], ["C", 0.3333, 0.3333, 0.0711], ["C", 0.5, 0.6667, 0.0711], ["C", 0.5, 0.1667, 0.0711], ["C", 0.6667, 0.5, 0.0711], ["C", 0.8333, 0.8333, 0.0711], ["C", 0.6667, 1.0, 0.0711], ["C", 0.8333, 0.3333, 0.0711], ["C", 0.0, 0.6667, 0.0711], ["C", 0.0, 0.1667, 0.0711], ["Si", 0.1667, 0.5, 0.114], ["Si", 0.3333, 0.8333, 0.114], ["Si", 0.1667, 1.0, 0.114], ["Si", 0.3333, 0.3333, 0.114], ["Si", 0.5, 0.6667, 0.114], ["Si", 0.5, 0.1667, 0.114], ["Si", 0.6667, 0.5, 0.114], ["Si", 0.8333, 0.8333, 0.114], ["Si", 0.6667, 1.0, 0.114], ["Si", 0.8333, 0.3333, 0.114], ["Si", 0.0, 0.6667, 0.114], ["Si", 0.0, 0.1667, 0.114], ["C", 0.1667, 0.6667, 0.1283], ["C", 0.3333, 0.0, 0.1283], ["C", 0.1667, 0.1667, 0.1283], ["C", 0.3333, 0.5, 0.1283], ["C", 0.5, 0.8333, 0.1283], ["C", 0.5, 0.3333, 0.1283], ["C", 0.6667, 0.6667, 0.1283], ["C", 0.8333, 0.0, 0.1283], ["C", 0.6667, 0.1667, 0.1283], ["C", 0.8333, 0.5, 0.1283], ["C", 0.0, 0.8333, 0.1283], ["C", 0.0, 0.3333, 0.1283], ["Si", 0.1667, 0.6667, 0.171], ["Si", 0.3333, 0.0, 0.171], ["Si", 0.1667, 0.1667, 0.171], ["Si", 0.3333, 0.5, 0.171], ["Si", 0.5, 0.8333, 0.171], ["Si", 0.5, 0.3333, 0.171], ["Si", 0.6667, 0.6667, 0.171], ["Si", 0.8333, 0.0, 0.171], ["Si", 0.6667, 0.1667, 0.171], ["Si", 0.8333, 0.5, 0.171], ["Si", 0.0, 0.8333, 0.171], ["Si", 0.0, 0.3333, 0.171], ["C", 1.0, 0.5, 0.1852], ["C", 0.1667, 0.8333, 0.1852], ["C", 0.0, 0.0, 0.1852], ["C", 0.1667, 0.3333, 0.1852], ["C", 0.3333, 0.6667, 0.1852], ["C", 0.3333, 0.1667, 0.1852], ["C", 0.5, 0.5, 0.1852], ["C", 0.6667, 0.8333, 0.1852], ["C", 0.5, 1.0, 0.1852], ["C", 0.6667, 0.3333, 0.1852], ["C", 0.8333, 0.6667, 0.1852], ["C", 0.8333, 0.1667, 0.1852], ["Si", 1.0, 0.5, 0.228], ["Si", 0.1667, 0.8333, 0.228], ["Si", 0.0, 0.0, 0.228], ["Si", 0.1667, 0.3333, 0.228], ["Si", 0.3333, 0.6667, 0.228], ["Si", 0.3333, 0.1667, 0.228], ["Si", 0.5, 0.5, 0.228], ["Si", 0.6667, 0.8333, 0.228], ["Si", 0.5, 1.0, 0.228], ["Si", 0.6667, 0.3333, 0.228], ["Si", 0.8333, 0.6667, 0.228], ["Si", 0.8333, 0.1667, 0.228], ["C", 0.1667, 0.6667, 0.2423], ["C", 0.3333, 0.0, 0.2423], ["C", 0.1667, 0.1667, 0.2423], ["C", 0.3333, 0.5, 0.2423], ["C", 0.5, 0.8333, 0.2423], ["C", 0.5, 0.3333, 0.2423], ["C", 0.6667, 0.6667, 0.2423], ["C", 0.8333, 0.0, 0.2423], ["C", 0.6667, 0.1667, 0.2423], ["C", 0.8333, 0.5, 0.2423], ["C", 0.0, 0.8333, 0.2423], ["C", 0.0, 0.3333, 0.2423], ["H", 0.1667, 0.6667, 0.2665], ["H", 0.3333, 0.0, 0.2665], ["H", 0.1667, 0.1667, 0.2665], ["H", 0.3333, 0.5, 0.2665], ["H", 0.5, 0.8333, 0.2665], ["H", 0.5, 0.3333, 0.2665], ["H", 0.6667, 0.6667, 0.2665], ["H", 0.8333, 0.0, 0.2665], ["H", 0.6667, 0.1667, 0.2665], ["H", 0.8333, 0.5, 0.2665], ["H", 0.0, 0.8333, 0.2665], ["H", 0.0, 0.3333, 0.2665], ["O", 0.886, 0.0389, 0.7182], ["N", 0.1201, 0.8263, 0.9617], ["O", 0.3208, 0.6585, 0.6581], ["Y", 0.9586, 0.2536, 0.7988], ["Y", 0.6869, 0.1256, 0.9271], ["O", 0.5943, 0.8558, 0.7152], ["O", 0.5042, 0.4928, 0.7185], ["N", 0.1792, 0.2323, 0.908], ["O", 0.0375, 0.5138, 0.9617], ["O", 0.4785, 0.0443, 0.8223], ["N", 0.2494, 0.7408, 0.9116], ["O", 0.602, 0.9088, 0.9016], ["O", 0.3477, 0.5279, 0.9167], ["Ta", 0.1037, 0.3191, 0.8758], ["O", 0.1692, 0.1656, 0.7078], ["N", 0.174, 0.3432, 0.9616], ["O", 0.0017, 0.3433, 0.7067], ["O", 0.061, 0.8613, 0.7806], ["Y", 0.8245, 0.9633, 0.8766], ["Y", 0.5186, 0.3397, 0.6878], ["O", 0.8507, 0.5668, 0.7789], ["Y", 0.8441, 0.8278, 0.6892], ["O", 0.5468, 0.3129, 0.7833], ["O", 0.384, 0.4842, 0.7811], ["O", 0.3992, 0.1442, 0.7175], ["Ta", 0.1944, 0.5652, 0.9323], ["N", 0.0804, 0.4821, 0.891], ["O", 0.3058, 0.8863, 0.7078], ["Ta", 0.0827, 0.669, 0.8819], ["O", 0.9488, 0.906, 0.844], ["O", 0.1027, 0.2814, 0.7582], ["Ta", 0.5987, 0.1689, 0.7914], ["Ta", 0.9663, 0.8111, 0.9343], ["Ta", 0.3376, 0.3493, 0.9346], ["N", 0.7974, 0.7392, 0.7387], ["N", 0.5228, 0.3933, 0.9104], ["O", 0.6521, 0.8824, 0.8424], ["O", 0.8823, 0.0212, 0.781], ["O", 0.9989, 0.0185, 0.6597], ["O", 0.9939, 0.5087, 0.6571], ["O", 0.9152, 0.6135, 0.9123], ["Y", 0.6059, 0.548, 0.7613], ["O", 0.6674, 0.8552, 0.9655], ["O", 0.5132, 0.0083, 0.6589], ["Ta", 0.957, 0.7199, 0.7479], ["O", 0.9736, 0.5931, 0.7198], ["O", 0.0615, 0.893, 0.7178], ["O", 0.1171, 0.4971, 0.7884], ["Ta", 0.0242, 0.1932, 0.688], ["O", 0.1643, 0.8495, 0.6591], ["Ta", 0.7205, 0.4574, 0.9286], ["Y", 0.389, 0.3435, 0.819], ["O", 0.4951, 0.4961, 0.6572], ["O", 0.9737, 0.1984, 0.846], ["O", 0.8538, 0.1747, 0.9648], ["Y", 0.3071, 0.9595, 0.932], ["N", 0.9836, 0.9876, 0.9593], ["O", 0.7215, 0.3251, 0.9001], ["O", 0.2158, 0.1509, 0.7993], ["O", 0.2652, 0.4045, 0.8513], ["Y", 0.5374, 0.0329, 0.7066], ["O", 0.498, 0.5078, 0.9632], ["O", 0.7944, 0.7954, 0.9116], ["N", 0.8439, 0.1863, 0.6621], ["O", 0.6136, 0.7738, 0.7745], ["O", 0.3412, 0.6716, 0.9643], ["O", 0.2179, 0.7985, 0.8523], ["Y", 0.1648, 0.6727, 0.6906], ["O", 0.6655, 0.5812, 0.8142], ["O", 0.2812, 0.5927, 0.7238], ["O", 0.3341, 0.1729, 0.8587], ["Ta", 0.7159, 0.937, 0.7497], ["N", 0.9016, 0.1605, 0.9061], ["Y", 0.0928, 0.0682, 0.7556], ["Ta", 0.8482, 0.3468, 0.6829], ["O", 0.6943, 0.2824, 0.7102], ["O", 0.8119, 0.6458, 0.9618], ["Ta", 0.23, 0.4791, 0.7596], ["Ta", 0.241, 0.0222, 0.6916], ["Y", 0.7695, 0.8205, 0.8119], ["O", 0.9287, 0.5848, 0.8467], ["O", 0.3353, 0.1867, 0.9604], ["Ta", 0.7845, 0.4865, 0.8184], ["O", 0.6087, 0.3666, 0.8454], ["N", 0.6455, 0.0667, 0.7605], ["O", 0.4973, 0.0073, 0.9618], ["O", 0.155, 0.3218, 0.6577], ["Ta", 0.01, 0.1643, 0.9404], ["Y", 0.1589, 0.9625, 0.8276], ["Y", 0.5725, 0.7226, 0.929], ["O", 0.8346, 0.6705, 0.6583], ["Ta", 0.5107, 0.2568, 0.879], ["O", 0.6636, 0.8123, 0.6593], ["Y", 0.4719, 0.6437, 0.6898], ["Y", 0.4677, 0.8967, 0.8603], ["N", 0.7786, 0.2983, 0.8103], ["O", 0.4797, 0.0737, 0.8947], ["N", 0.3355, 0.1583, 0.6595], ["O", 0.1007, 0.8758, 0.9015], ["O", 0.6931, 0.3511, 0.6558], ["N", 0.6841, 0.3333, 0.9606]]}, "structure_after_r2scan": {"lattice_angstrom": [[9.228, 5.328, 0.0], [-9.228, 5.328, 0.0], [0.0, 0.0, 44.168]], "sites_fractional": [["Si", 0.9994, 0.5017, 0.619], ["Si", 0.1665, 0.8378, 0.621], ["Si", 0.9987, 0.0022, 0.6206], ["Si", 0.1664, 0.3322, 0.6202], ["Si", 0.3314, 0.6658, 0.6206], ["Si", 0.3336, 0.1641, 0.6208], ["Si", 0.4999, 0.4987, 0.62], ["Si", 0.6636, 0.8271, 0.6219], ["Si", 0.5016, 0.0003, 0.6219], ["Si", 0.6712, 0.3357, 0.6186], ["Si", 0.8326, 0.6657, 0.6209], ["Si", 0.8316, 0.1671, 0.6218], ["C", 0.1663, 0.6693, 0.6068], ["C", 0.3345, 0.999, 0.6063], ["C", 0.1665, 0.1663, 0.6064], ["C", 0.3322, 0.4992, 0.6066], ["C", 0.4996, 0.832, 0.6073], ["C", 0.5009, 0.3324, 0.6064], ["C", 0.6662, 0.6648, 0.606], ["C", 0.8303, 0.9991, 0.6077], ["C", 0.6673, 0.1666, 0.6064], ["C", 0.8351, 0.5024, 0.6051], ["C", 0.9993, 0.8356, 0.6069], ["C", 0.9997, 0.3335, 0.6066], ["Si", 0.1668, 0.6676, 0.5637], ["Si", 0.3336, 0.9996, 0.5638], ["Si", 0.1666, 0.1663, 0.5636], ["Si", 0.3331, 0.4998, 0.5636], ["Si", 0.5, 0.833, 0.5642], ["Si", 0.5001, 0.3329, 0.5636], ["Si", 0.6666, 0.6663, 0.5636], ["Si", 0.8323, 0.9997, 0.5641], ["Si", 0.6668, 0.1662, 0.5637], ["Si", 0.8336, 0.5007, 0.563], ["Si", 0.9999, 0.834, 0.5639], ["Si", 0.9996, 0.3329, 0.5636], ["C", 0.1667, 0.5, 0.5493], ["C", 0.3333, 0.8333, 0.5493], ["C", 0.1667, 1.0, 0.5493], ["C", 0.3333, 0.3333, 0.5493], ["C", 0.5, 0.6667, 0.5493], ["C", 0.5, 0.1667, 0.5493], ["C", 0.6667, 0.5, 0.5493], ["C", 0.8333, 0.8333, 0.5493], ["C", 0.6667, 1.0, 0.5493], ["C", 0.8333, 0.3333, 0.5493], ["C", 0.0, 0.6667, 0.5493], ["C", 0.0, 0.1667, 0.5493], ["Si", 0.1667, 0.5, 0.5064], ["Si", 0.3333, 0.8333, 0.5064], ["Si", 0.1667, 1.0, 0.5064], ["Si", 0.3333, 0.3333, 0.5064], ["Si", 0.5, 0.6667, 0.5064], ["Si", 0.5, 0.1667, 0.5064], ["Si", 0.6667, 0.5, 0.5064], ["Si", 0.8333, 0.8333, 0.5064], ["Si", 0.6667, 1.0, 0.5064], ["Si", 0.8333, 0.3333, 0.5064], ["Si", 0.0, 0.6667, 0.5064], ["Si", 0.0, 0.1667, 0.5064], ["C", 0.1667, 0.6667, 0.4922], ["C", 0.3333, 0.0, 0.4922], ["C", 0.1667, 0.1667, 0.4922], ["C", 0.3333, 0.5, 0.4922], ["C", 0.5, 0.8333, 0.4922], ["C", 0.5, 0.3333, 0.4922], ["C", 0.6667, 0.6667, 0.4922], ["C", 0.8333, 0.0, 0.4922], ["C", 0.6667, 0.1667, 0.4922], ["C", 0.8333, 0.5, 0.4922], ["C", 0.0, 0.8333, 0.4922], ["C", 0.0, 0.3333, 0.4922], ["Si", 0.1667, 0.6667, 0.4494], ["Si", 0.3333, 0.0, 0.4494], ["Si", 0.1667, 0.1667, 0.4494], ["Si", 0.3333, 0.5, 0.4494], ["Si", 0.5, 0.8333, 0.4494], ["Si", 0.5, 0.3333, 0.4494], ["Si", 0.6667, 0.6667, 0.4494], ["Si", 0.8333, 0.0, 0.4494], ["Si", 0.6667, 0.1667, 0.4494], ["Si", 0.8333, 0.5, 0.4494], ["Si", 0.0, 0.8333, 0.4494], ["Si", 0.0, 0.3333, 0.4494], ["C", 1.0, 0.5, 0.4353], ["C", 0.1667, 0.8333, 0.4353], ["C", 0.0, 0.0, 0.4353], ["C", 0.1667, 0.3333, 0.4353], ["C", 0.3333, 0.6667, 0.4353], ["C", 0.3333, 0.1667, 0.4353], ["C", 0.5, 0.5, 0.4353], ["C", 0.6667, 0.8333, 0.4353], ["C", 0.5, 1.0, 0.4353], ["C", 0.6667, 0.3333, 0.4353], ["C", 0.8333, 0.6667, 0.4353], ["C", 0.8333, 0.1667, 0.4353], ["Si", 1.0, 0.5, 0.3924], ["Si", 0.1667, 0.8333, 0.3924], ["Si", 0.0, 0.0, 0.3924], ["Si", 0.1667, 0.3333, 0.3924], ["Si", 0.3333, 0.6667, 0.3924], ["Si", 0.3333, 0.1667, 0.3924], ["Si", 0.5, 0.5, 0.3924], ["Si", 0.6667, 0.8333, 0.3924], ["Si", 0.5, 1.0, 0.3924], ["Si", 0.6667, 0.3333, 0.3924], ["Si", 0.8333, 0.6667, 0.3924], ["Si", 0.8333, 0.1667, 0.3924], ["C", 0.1667, 0.6667, 0.3782], ["C", 0.3333, 0.0, 0.3782], ["C", 0.1667, 0.1667, 0.3782], ["C", 0.3333, 0.5, 0.3782], ["C", 0.5, 0.8333, 0.3782], ["C", 0.5, 0.3333, 0.3782], ["C", 0.6667, 0.6667, 0.3782], ["C", 0.8333, 0.0, 0.3782], ["C", 0.6667, 0.1667, 0.3782], ["C", 0.8333, 0.5, 0.3782], ["C", 0.0, 0.8333, 0.3782], ["C", 0.0, 0.3333, 0.3782], ["H", 0.1667, 0.6667, 0.3539], ["H", 0.3333, 0.0, 0.3539], ["H", 0.1667, 0.1667, 0.3539], ["H", 0.3333, 0.5, 0.3539], ["H", 0.5, 0.8333, 0.3539], ["H", 0.5, 0.3333, 0.3539], ["H", 0.6667, 0.6667, 0.3539], ["H", 0.8333, 0.0, 0.3539], ["H", 0.6667, 0.1667, 0.3539], ["H", 0.8333, 0.5, 0.3539], ["H", 0.0, 0.8333, 0.3539], ["H", 0.0, 0.3333, 0.3539], ["Si", 0.0069, 0.5018, 0.9988], ["Si", 0.1572, 0.8293, 0.9992], ["Si", 0.9966, 0.9948, 0.9993], ["Si", 0.1682, 0.3359, 0.0005], ["Si", 0.3366, 0.6691, 0.0009], ["Si", 0.3336, 0.1689, 0.9986], ["Si", 0.5007, 0.5015, 0.0001], ["Si", 0.6675, 0.8382, 0.0011], ["Si", 0.4985, 0.9986, 0.9989], ["Si", 0.6699, 0.3306, 0.999], ["Si", 0.8277, 0.6599, 0.9998], ["Si", 0.8365, 0.1671, 0.0019], ["C", 0.1684, 0.6684, 0.0139], ["C", 0.3304, 0.9996, 0.0123], ["C", 0.1658, 0.1653, 0.0131], ["C", 0.3346, 0.5008, 0.0146], ["C", 0.4997, 0.8352, 0.0148], ["C", 0.5019, 0.3334, 0.0131], ["C", 0.6661, 0.6672, 0.0139], ["C", 0.8358, 0.001, 0.0151], ["C", 0.6664, 0.164, 0.0138], ["C", 0.8364, 0.4984, 0.0131], ["C", 0.9932, 0.8289, 0.0144], ["C", 0.0019, 0.3354, 0.0146], ["Si", 0.1668, 0.667, 0.0568], ["Si", 0.3326, 0.9998, 0.0562], ["Si", 0.1663, 0.166, 0.0565], ["Si", 0.3335, 0.5, 0.0572], ["Si", 0.4996, 0.8339, 0.0572], ["Si", 0.5002, 0.333, 0.0565], ["Si", 0.6666, 0.6667, 0.0569], ["Si", 0.8341, 1.0, 0.0574], ["Si", 0.6662, 0.1659, 0.0568], ["Si", 0.8343, 0.4997, 0.0565], ["Si", 0.9983, 0.8325, 0.057], ["Si", 0.0006, 0.3341, 0.0572], ["C", 0.1667, 0.5, 0.0711], ["C", 0.3333, 0.8333, 0.0711], ["C", 0.1667, 1.0, 0.0711], ["C", 0.3333, 0.3333, 0.0711], ["C", 0.5, 0.6667, 0.0711], ["C", 0.5, 0.1667, 0.0711], ["C", 0.6667, 0.5, 0.0711], ["C", 0.8333, 0.8333, 0.0711], ["C", 0.6667, 1.0, 0.0711], ["C", 0.8333, 0.3333, 0.0711], ["C", 0.0, 0.6667, 0.0711], ["C", 0.0, 0.1667, 0.0711], ["Si", 0.1667, 0.5, 0.114], ["Si", 0.3333, 0.8333, 0.114], ["Si", 0.1667, 1.0, 0.114], ["Si", 0.3333, 0.3333, 0.114], ["Si", 0.5, 0.6667, 0.114], ["Si", 0.5, 0.1667, 0.114], ["Si", 0.6667, 0.5, 0.114], ["Si", 0.8333, 0.8333, 0.114], ["Si", 0.6667, 1.0, 0.114], ["Si", 0.8333, 0.3333, 0.114], ["Si", 0.0, 0.6667, 0.114], ["Si", 0.0, 0.1667, 0.114], ["C", 0.1667, 0.6667, 0.1283], ["C", 0.3333, 0.0, 0.1283], ["C", 0.1667, 0.1667, 0.1283], ["C", 0.3333, 0.5, 0.1283], ["C", 0.5, 0.8333, 0.1283], ["C", 0.5, 0.3333, 0.1283], ["C", 0.6667, 0.6667, 0.1283], ["C", 0.8333, 0.0, 0.1283], ["C", 0.6667, 0.1667, 0.1283], ["C", 0.8333, 0.5, 0.1283], ["C", 0.0, 0.8333, 0.1283], ["C", 0.0, 0.3333, 0.1283], ["Si", 0.1667, 0.6667, 0.171], ["Si", 0.3333, 0.0, 0.171], ["Si", 0.1667, 0.1667, 0.171], ["Si", 0.3333, 0.5, 0.171], ["Si", 0.5, 0.8333, 0.171], ["Si", 0.5, 0.3333, 0.171], ["Si", 0.6667, 0.6667, 0.171], ["Si", 0.8333, 0.0, 0.171], ["Si", 0.6667, 0.1667, 0.171], ["Si", 0.8333, 0.5, 0.171], ["Si", 0.0, 0.8333, 0.171], ["Si", 0.0, 0.3333, 0.171], ["C", 1.0, 0.5, 0.1852], ["C", 0.1667, 0.8333, 0.1852], ["C", 0.0, 0.0, 0.1852], ["C", 0.1667, 0.3333, 0.1852], ["C", 0.3333, 0.6667, 0.1852], ["C", 0.3333, 0.1667, 0.1852], ["C", 0.5, 0.5, 0.1852], ["C", 0.6667, 0.8333, 0.1852], ["C", 0.5, 1.0, 0.1852], ["C", 0.6667, 0.3333, 0.1852], ["C", 0.8333, 0.6667, 0.1852], ["C", 0.8333, 0.1667, 0.1852], ["Si", 1.0, 0.5, 0.228], ["Si", 0.1667, 0.8333, 0.228], ["Si", 0.0, 0.0, 0.228], ["Si", 0.1667, 0.3333, 0.228], ["Si", 0.3333, 0.6667, 0.228], ["Si", 0.3333, 0.1667, 0.228], ["Si", 0.5, 0.5, 0.228], ["Si", 0.6667, 0.8333, 0.228], ["Si", 0.5, 1.0, 0.228], ["Si", 0.6667, 0.3333, 0.228], ["Si", 0.8333, 0.6667, 0.228], ["Si", 0.8333, 0.1667, 0.228], ["C", 0.1667, 0.6667, 0.2423], ["C", 0.3333, 0.0, 0.2423], ["C", 0.1667, 0.1667, 0.2423], ["C", 0.3333, 0.5, 0.2423], ["C", 0.5, 0.8333, 0.2423], ["C", 0.5, 0.3333, 0.2423], ["C", 0.6667, 0.6667, 0.2423], ["C", 0.8333, 0.0, 0.2423], ["C", 0.6667, 0.1667, 0.2423], ["C", 0.8333, 0.5, 0.2423], ["C", 0.0, 0.8333, 0.2423], ["C", 0.0, 0.3333, 0.2423], ["H", 0.1667, 0.6667, 0.2665], ["H", 0.3333, 0.0, 0.2665], ["H", 0.1667, 0.1667, 0.2665], ["H", 0.3333, 0.5, 0.2665], ["H", 0.5, 0.8333, 0.2665], ["H", 0.5, 0.3333, 0.2665], ["H", 0.6667, 0.6667, 0.2665], ["H", 0.8333, 0.0, 0.2665], ["H", 0.6667, 0.1667, 0.2665], ["H", 0.8333, 0.5, 0.2665], ["H", 0.0, 0.8333, 0.2665], ["H", 0.0, 0.3333, 0.2665], ["O", 0.8838, 0.0283, 0.7181], ["N", 0.1193, 0.8211, 0.9614], ["O", 0.3202, 0.6558, 0.6579], ["Y", 0.9582, 0.2398, 0.7984], ["Y", 0.6844, 0.116, 0.9274], ["O", 0.5935, 0.8476, 0.7148], ["O", 0.4964, 0.482, 0.7182], ["N", 0.1787, 0.2245, 0.9075], ["O", 0.0373, 0.5104, 0.9615], ["O", 0.4828, 0.033, 0.8222], ["N", 0.248, 0.7331, 0.9111], ["O", 0.6019, 0.9023, 0.9013], ["O", 0.3483, 0.5219, 0.9162], ["Ta", 0.0976, 0.3069, 0.8757], ["O", 0.1633, 0.1511, 0.7067], ["N", 0.1719, 0.3392, 0.9609], ["O", 0.9989, 0.3345, 0.7071], ["O", 0.0558, 0.8473, 0.7793], ["Y", 0.8204, 0.9512, 0.8762], ["Y", 0.5167, 0.3333, 0.6873], ["O", 0.8462, 0.5524, 0.7775], ["Y", 0.8409, 0.8205, 0.688], ["O", 0.5427, 0.2984, 0.7826], ["O", 0.3807, 0.4712, 0.781], ["O", 0.3999, 0.1372, 0.7168], ["Ta", 0.1938, 0.5585, 0.9322], ["N", 0.0802, 0.4743, 0.8906], ["O", 0.3097, 0.88, 0.7069], ["Ta", 0.0791, 0.659, 0.8815], ["O", 0.943, 0.8939, 0.8432], ["O", 0.1037, 0.2692, 0.7574], ["Ta", 0.5969, 0.157, 0.7908], ["Ta", 0.9639, 0.8039, 0.9345], ["Ta", 0.3369, 0.3433, 0.9341], ["N", 0.7928, 0.7249, 0.7372], ["N", 0.5177, 0.3804, 0.9095], ["O", 0.6452, 0.8655, 0.8425], ["O", 0.8804, 0.0073, 0.7806], ["O", 0.9932, 0.0124, 0.6589], ["O", 0.9934, 0.5038, 0.6568], ["O", 0.9134, 0.6055, 0.9116], ["Y", 0.6013, 0.5346, 0.7607], ["O", 0.6687, 0.8553, 0.9651], ["O", 0.5131, 0.0065, 0.6582], ["Ta", 0.9517, 0.7057, 0.7463], ["O", 0.9628, 0.5763, 0.7175], ["O", 0.0601, 0.8778, 0.7169], ["O", 0.1137, 0.4833, 0.7878], ["Ta", 0.0201, 0.1864, 0.6872], ["O", 0.1633, 0.8445, 0.6586], ["Ta", 0.7178, 0.4488, 0.9281], ["Y", 0.3853, 0.3293, 0.8185], ["O", 0.495, 0.4922, 0.657], ["O", 0.965, 0.1841, 0.8462], ["O", 0.8543, 0.1707, 0.9646], ["Y", 0.3055, 0.9531, 0.9317], ["N", 0.9829, 0.9821, 0.9589], ["O", 0.7189, 0.3149, 0.8999], ["O", 0.2128, 0.1372, 0.7986], ["O", 0.2531, 0.3859, 0.8495], ["Y", 0.5401, 0.0275, 0.7058], ["O", 0.4986, 0.5038, 0.9626], ["O", 0.7909, 0.7856, 0.9116], ["N", 0.8454, 0.1857, 0.6619], ["O", 0.6115, 0.7603, 0.7735], ["O", 0.3439, 0.6687, 0.9636], ["O", 0.2132, 0.788, 0.8517], ["Y", 0.164, 0.6689, 0.6899], ["O", 0.6617, 0.5665, 0.8132], ["O", 0.2758, 0.5828, 0.7236], ["O", 0.3342, 0.1617, 0.8578], ["Ta", 0.7147, 0.9265, 0.7492], ["N", 0.901, 0.1518, 0.9059], ["Y", 0.0889, 0.054, 0.7546], ["Ta", 0.8489, 0.3471, 0.6837], ["O", 0.6906, 0.2778, 0.7101], ["O", 0.8107, 0.64, 0.9615], ["Ta", 0.228, 0.4675, 0.7592], ["Ta", 0.2423, 0.0164, 0.6911], ["Y", 0.7611, 0.805, 0.8117], ["O", 0.9285, 0.5746, 0.8457], ["O", 0.3335, 0.1822, 0.9603], ["Ta", 0.7832, 0.4735, 0.8173], ["O", 0.6091, 0.3545, 0.8446], ["N", 0.6458, 0.0576, 0.7598], ["O", 0.4949, 0.0015, 0.9615], ["O", 0.1542, 0.3167, 0.6577], ["Ta", 0.0087, 0.1591, 0.9403], ["Y", 0.1508, 0.9465, 0.8264], ["Y", 0.5688, 0.7177, 0.9296], ["O", 0.8349, 0.6666, 0.6575], ["Ta", 0.5102, 0.2455, 0.8783], ["O", 0.6611, 0.8073, 0.6588], ["Y", 0.4677, 0.6357, 0.6895], ["Y", 0.4621, 0.8837, 0.8604], ["N", 0.7789, 0.2878, 0.8087], ["O", 0.4776, 0.0623, 0.8942], ["N", 0.3336, 0.1524, 0.6591], ["O", 0.0962, 0.8672, 0.9014], ["O", 0.694, 0.3475, 0.6557], ["N", 0.6824, 0.3278, 0.9602]]}, "definitions": "The barrier for holes is the channel's valence edge less the insulator's, and that for electrons is the insulator's conduction edge less the channel's. By our own rule, the glass's valence edge passes over one filled level for every 20 anions, which in oxides usually puts it 0.2 to 0.7 eV under the highest, and with nitrogen can put it further. Its conduction edge passes over up to as many empty levels that are spread over fewer than ten atoms.", "run_times": ["r²SCAN and HSE06 on the channel's crystal (8 atoms): 8 s on 16 vCPUs (Intel Xeon).", "melt, quench and vibrations of the glass with PET-MAD, 6 runs (96 atoms): 1,763 to 1,909 s each on 4 vCPUs (AMD EPYC).", "r²SCAN relaxation of the glass in the DFT code, 6 runs (96 atoms): 224 to 986 s each on 16 vCPUs (Intel Xeon).", "levels of the glass in the DFT code, once with HSE06 and twice with dielectric-dependent PBE0, 6 runs (96 atoms): 315 to 488 s each on 16 vCPUs (Intel Xeon).", "melt and quench of the insulator on the channel with PET-MAD, 10 runs (269 atoms): 802 to 1,471 s each on 16 vCPUs (AMD EPYC, Intel Xeon).", "r²SCAN relaxation of the stack in the DFT code, 10 runs (365 atoms): 210 to 545 s each on 16 vCPUs (Intel Xeon)."]}